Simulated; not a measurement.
{"what": "Modifying a surface, as before an etch: added F, on bare Ir(100)", "coverage": "12 F atoms in the cell, which is 10.2 per nm², or 3/4 for each (1×1) cell of the unreconstructed face", "series": "The coverage changes, through 1, 4, 8, 12, 16, 24 and 32 in the cell.", "method": "Plane-wave PAW DFT in our DFT code, with a smooth cutoff centred on 570 eV, a Γ-centred 3×3 mesh, a dipole correction, and Gaussian smearing of 0.2 eV, extrapolated to zero. Slabs and gases were relaxed in r²SCAN+rVV10. RPBE and rev-vdW-DF2 are single points on the r²SCAN+rVV10 structures and lattice, and of those only rev-vdW-DF2 has dispersion. The cell keeps the untreated lattice, so a modified layer can be strained. Energies have no zero-point, thermal or spin–orbit terms, and none is a barrier. Each slab's energy had a search for lower electronic states, spin-polarised ones included. Each gas is the lowest of a few shapes, in each functional's own lowest spin, which needn't be the measured ground state.", "starting_surface": "Ir₈₀, over 117.6 Å². The slab was cut from the bulk crystal, with 5 atomic layers. The lowest 2 are held at the bulk's places. It lacks any reconstruction that needs a larger cell or another number of atoms, which the real clean face can have.", "search": "Basin hopping with short anneals, on the learned potentials PET-MAD-XS and PET-MAD-S (1.6), which have no spin, tried 20,120 structures, with the added atoms on the surface, in its bonds and beneath it. From the lowest, 200 more were tried on another learned potential. The lowest structures with other added elements were also tried here, first on a learned potential. The surface's own atoms could move, but none was added or lost. A structure didn't count if a molecule had come off, if two like added atoms had bonded, if one lay among the held atoms, or if it stood over 6 Å above the starting top. DFT calculated 20 of them and relaxed 8, with PET-MAD-S choosing the optimiser's steps. DFT ranked them without spin, apart from the few that had a search for lower states, and then tried 1 of the others again with spin. The lowest in this cell needn't be the real surface's form, nor one that it can reach.", "known_errors": "This kind's check against measurements passed for structures, and missed for energies and levels. In r²SCAN+rVV10, 25 bond lengths of adatoms on metals, Si and Ge were off by a mean 1.3% (0.03 Å), and the commonest site was right in all 30 layers, though for I on Ni(100) the lowest structure was a rebuilt one, and not the measured overlayer. It overbound H, O, Cl and I on metals by a mean 12% of the bond to the free atom (0.41 eV in 14 cases, against a mark of 8%), and by 28% in the four with a halogen. On those 14, rev-vdW-DF2 erred by 12% and RPBE by 5%. They take the lowest calculated coverage, which can be below the measured one. In r²SCAN+rVV10, eight changes of a work function, ionisation energy or electron affinity were off by a mean 38% (0.51 eV, against a mark of 25%), and 11 of 12 measured signs were right. The largest error was 87% (2.6 eV), for O on diamond, where the search found a rebuilt layer that the real surface needn't have. Against nine measured enthalpies of reactions among main-group gases, the bare electronic energies were off by a mean 2% (0.16 eV) in r²SCAN+rVV10, 8% in RPBE, 5% in rev-vdW-DF2 and 2% in HSE06. Against four of tungsten's fluorides, which also lack spin–orbit coupling, r²SCAN+rVV10 overbound by a mean 7% (0.9 eV). Removal energies haven't been checked against measurements, and aren't etch rates. They can jump by several eV between coverages, with how well the hole heals. Of about 1,600 whose remaining atoms another calculation also reached, a fifth were over 10% lower with the rest in its lowest known form. RPBE's removal energies can be far below the others'. In one test each on Si, TiN and HfO₂, relaxing the slabs in RPBE at its own volume raised them by 1, 5 and 19% (up to 0.65 eV), which closed under a fifth of that difference. A second search, twice as hard and from another seed, ended over 0.05 eV a cell above or below the first in 3 of 78 plain overlayers, and in 33 of 76 rebuilt layers. Those 33 differed by a median 3% of the mean reaction energy (0.04 eV), and four by over 10%. On the same structures and one k-point, VASP differed from our DFT code by a mean 0.7% in both 173 reaction energies (0.01 eV) and 100 removal energies (0.03 eV).", "lowest_structure_in_r²SCAN+rVV10": "The added atoms lie on the surface, and break none of its back bonds.", "reaction_energies_eV (negative is downhill)": [{"reaction": "1/2 F₂(g) → F(surface)", "mean_from_the_starting_surface": {"r²SCAN+rVV10": -2.85, "RPBE": -2.18, "rev-vdW-DF2": -2.56}, "methods_on_its_sign": "they agree", "mean_from_8_to_12_in_the_cell": {"r²SCAN+rVV10": -2.58, "RPBE": -1.91, "rev-vdW-DF2": -2.3}}, {"reaction": "F(g) → F(surface)", "mean_from_the_starting_surface": {"r²SCAN+rVV10": -3.71, "RPBE": -3.16, "rev-vdW-DF2": -3.73}, "methods_on_its_sign": "they agree"}, {"reaction": "HF(g) → F(surface) + 1/2 H₂(g)", "mean_from_the_starting_surface": {"r²SCAN+rVV10": -0.04, "RPBE": 0.52, "rev-vdW-DF2": 0.15}, "methods_on_its_sign": "they disagree"}], "taking_off_an_atom": {"about": "The energy to take one atom of the surface into the gas, alone or with ligands from within 5 Å. PET-MAD-S ranked up to 12 unlike atoms that have enough within that reach, mostly with only their own and the nearest others, and DFT relaxed what the easiest of those left behind. That had no further search, so each value is an upper bound on its reaction's energy in this cell. A lone atom was taken from a modified site. Bonds and moves are net changes, since a like atom can drop into the hole. Only these products were tried.", "from_this_surface": [{"leaves_as": "Ir(g)", "its_unpaired_electrons_in_r²SCAN+rVV10": 3, "energy_eV": {"r²SCAN+rVV10": 7.72, "RPBE": 6.09, "rev-vdW-DF2": 7.64}, "methods_on_the_sign": "they agree", "bonds_cut": {"Ir–F": 2, "Ir–Ir": 8}, "atoms_tried": 2, "largest_move_of_the_rest_Å": 0.19}, {"leaves_as": "IrF₄(g)", "its_unpaired_electrons_in_r²SCAN+rVV10": 3, "energy_eV": {"r²SCAN+rVV10": 4.87, "RPBE": 2.0, "rev-vdW-DF2": 4.19}, "methods_on_the_sign": "they agree", "bonds_cut": {"Ir–F": 6, "Ir–Ir": 8}, "its_ligands": "It had 2 of its 4 ligands, and took 2 from other atoms.", "atoms_tried": 2, "largest_move_of_the_rest_Å": 0.27, "with_the_rest_in_its_lowest_known_form": {"about": "Another calculation reached a lower structure of the remaining atoms, by taking Ir off the surface with added F (8 in the cell). Getting there from this one may take several hops, which weren't calculated.", "energy_eV": {"r²SCAN+rVV10": 4.11, "RPBE": 1.25, "rev-vdW-DF2": 3.43}}}, {"leaves_as": "IrF₆(g)", "its_unpaired_electrons_in_r²SCAN+rVV10": 3, "energy_eV": {"r²SCAN+rVV10": 6.42, "RPBE": 2.93, "rev-vdW-DF2": 5.36}, "methods_on_the_sign": "they agree", "bonds_cut": {"Ir–F": 10, "Ir–Ir": 8}, "its_ligands": "It had 2 of its 6 ligands, and took 4 from other atoms.", "atoms_tried": 2, "largest_move_of_the_rest_Å": 0.21}], "from_the_starting_surface": [{"leaves_as": "Ir(g)", "its_unpaired_electrons_in_r²SCAN+rVV10": 3, "energy_eV": {"r²SCAN+rVV10": 8.32, "RPBE": 7.08, "rev-vdW-DF2": 8.44}, "methods_on_the_sign": "they agree", "bonds_cut": {"Ir–Ir": 8}, "atoms_tried": 1, "largest_move_of_the_rest_Å": 0.06}]}, "the_modified_layer": {"about": "All in r²SCAN+rVV10, as means over each group. For the surface's own atoms, two numbers are the values before and after the modification. Bonds are judged by distance. A back bond joins two of the starting surface's atoms, other than H and terminal groups, and counts as broken once it's 25% longer or another atom has gone into it. ICOHP (more negative for a stronger covalent bond, and not a bond energy) and the bond order ICOBI come from our DFT code's own, still provisional projection, and compare only between bonds of the same elements. Bader's charges are left out where their basins are in doubt. Löwdin's depend on the projection, and show only trends.", "added_atoms": [{"atoms": "12 F, bonded to 2 Ir", "height_over_those_Å": 1.55, "Bader_charge_e": -0.57, "Löwdin_charge_e": -0.47, "F–Ir": {"length_Å": 2.081, "ICOHP_eV": -2.29, "ICOBI": 0.25}}], "lowest_and_highest_added_atom_over_the_starting_top_Å": [1.56, 1.61], "mean_distance_to_the_nearest_like_added_atom_Å": {"F": 2.71}, "the_surface's_atoms": [{"atoms": "8 Ir, bonded to 1 F of the added atoms", "rise_Å": 0.03, "Bader_charge_e": [-0.06, 0.28], "change_of_Löwdin_charge_e": 0.28, "back_bonds_an_atom": {"before": 8.0, "kept": 8.0}, "kept_back_bonds": {"to": "Ir", "length_Å": [2.673, 2.669], "ICOHP_eV": [-1.62, -1.58], "ICOBI": [0.297, 0.288]}}, {"atoms": "8 Ir, bonded to 2 F of the added atoms", "rise_Å": 0.05, "Bader_charge_e": [-0.06, 0.48], "change_of_Löwdin_charge_e": 0.44, "back_bonds_an_atom": {"before": 8.0, "kept": 8.0}, "kept_back_bonds": {"to": "Ir", "length_Å": [2.673, 2.706], "ICOHP_eV": [-1.62, -1.41], "ICOBI": [0.297, 0.263]}}], "broken_back_bonds_in_the_cell": 0}, "levels_eV": {"work_function_before_and_after": {"r²SCAN+rVV10": [5.73, 6.73], "RPBE": [5.4, 6.29], "rev-vdW-DF2": [5.8, 6.69]}, "its_change": {"r²SCAN+rVV10": 1.0, "RPBE": 0.89, "rev-vdW-DF2": 0.89}}, "other_structures": {"others_that_r²SCAN+rVV10_relaxed_to_within_0.01_to_0.2_eV_a_cell": 5, "some_with_other_sites_or_bonds (which needn't be the next lowest)": [{"r²SCAN+rVV10_energy_above_this_one_eV_a_cell": 0.28, "added_atoms": "8 F bonded to 2 Ir; 4 F bonded to 1 Ir. Broken bonds of the surface's own: 8. New ones: 8."}]}, "structure": {"about": "Relaxed in r²SCAN+rVV10, in Cartesian Å, and without its 32 deepest atoms.", "cell": [[10.844, 0.0, 0.0], [0.0, 10.844, 0.0], [0.0, 0.0, 27.0]], "added": ["F 5.28 1.35 11.19", "F 5.28 6.78 11.19", "F 0.15 6.78 11.19", "F 5.28 9.49 11.19", "F 0.15 9.49 11.19", "F 0.15 1.35 11.19", "F 5.28 4.07 11.19", "F 0.15 4.07 11.19", "F 8.13 9.49 11.14", "F 8.13 1.36 11.14", "F 8.13 4.07 11.14", "F 8.13 6.78 11.14"], "others": ["Ir 6.69 9.49 9.64", "Ir 9.57 1.36 9.64", "Ir 6.69 1.36 9.64", "Ir 9.57 4.07 9.64", "Ir 6.69 4.07 9.64", "Ir 9.57 6.78 9.64", "Ir 6.69 6.78 9.64", "Ir 9.57 9.49 9.64", "Ir 3.96 6.78 9.61", "Ir 3.96 9.49 9.61", "Ir 3.96 1.36 9.61", "Ir 3.96 4.07 9.61", "Ir 1.46 9.49 9.61", "Ir 1.46 6.78 9.61", "Ir 1.46 1.36 9.61", "Ir 1.46 4.07 9.61", "Ir 8.13 5.42 7.84", "Ir 8.13 8.13 7.84", "Ir 8.13 10.84 7.84", "Ir 8.13 2.71 7.84", "Ir 5.44 5.42 7.75", "Ir 10.83 5.42 7.75", "Ir 5.44 8.13 7.75", "Ir 10.83 8.13 7.75", "Ir 5.44 0.00 7.75", "Ir 10.83 0.00 7.75", "Ir 5.44 2.71 7.75", "Ir 10.83 2.71 7.75", "Ir 2.71 5.42 7.75", "Ir 2.71 8.13 7.75", "Ir 2.71 10.84 7.75", "Ir 2.71 2.71 7.75", "Ir 6.78 6.78 5.85", "Ir 6.78 9.49 5.85", "Ir 9.49 9.49 5.85", "Ir 6.78 1.36 5.85", "Ir 9.49 1.36 5.85", "Ir 6.78 4.07 5.85", "Ir 9.49 4.07 5.85", "Ir 9.49 6.78 5.85", "Ir 4.07 6.78 5.82", "Ir 1.35 6.78 5.82", "Ir 4.07 9.49 5.82", "Ir 1.35 9.49 5.82", "Ir 4.07 1.36 5.82", "Ir 1.35 1.36 5.82", "Ir 4.07 4.07 5.82", "Ir 1.35 4.07 5.82"]}, "run_times": ["r²SCAN+rVV10 relaxation of the starting surface in our DFT code, with other functionals' single points (80 atoms): 6,289 s on 16 vCPUs (Intel Xeon).", "r²SCAN+rVV10 relaxations of a gas in our DFT code, with other functionals' single points, 7 runs (1 to 7 atoms): 29 to 1,851 s each on 8 vCPUs (AMD EPYC).", "relaxations with the treatment undone, on the learned potential PET-MAD-S (1.6): 57 s on 32 vCPUs (Intel Xeon).", "r²SCAN+rVV10 relaxations of the surfaces that products leave behind, in our DFT code, with other functionals' single points, 2 runs (79 to 91 atoms): 1,375 to 6,428 s each on 32 vCPUs (AMD EPYC, Intel Xeon).", "basin hopping on the learned potentials PET-MAD-XS and PET-MAD-S (1.6), 2 runs (92 atoms): 1,565 to 1,953 s each on 16 vCPUs (AMD EPYC, Intel Xeon).", "random changes to structures, with no calculation: 9 s on 4 vCPUs (AMD EPYC).", "relaxations with a learned potential, and not DFT, 2 runs (92 atoms): 1 to 29 s each on one shared H100.", "r²SCAN+rVV10 relaxations of a coverage's candidates in our DFT code, with other functionals' single points, 2 runs (92 atoms): 4,589 to 4,764 s each on 32 vCPUs (Intel Xeon)."]}